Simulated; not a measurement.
{"formula": "BaLaF5", "space_group": "P4/mmm", "property": "dielectric response", "method": {"name": "r²SCAN perturbation theory, at 0 K", "program": "dft", "known_error": "In our tests against measurements, in r²SCAN, electronic permittivities of main-group and closed-shell compounds were typically 4% too high (65 crystals), and static ones under 20 were 4% off (85, mostly measured at room temperature)."}, "notes": ["The indices and the reflectance, at normal incidence, hold well below the gap and above the vibrations, and the polarisability is by Clausius and Mossotti's relation. A single permittivity is a mean over directions, and the single index and the reflectance follow from the mean electronic permittivity. The principal indices are listed lowest first, and the birefringence is their spread.", "Tensors have x along a and y in the plane of a and b, and a Born tensor is that of the atom at its site's listed position, with a row for each direction of the field. An element's sites are numbered in the structure's order.", "The listed frequencies are harmonic, at Γ and transverse, with each degenerate set given once. Stability away from Γ wasn't calculated.", "The remaining notes are on the crystal's structure and ground state.", "The gap of a halide in r²SCAN is typically 25 to 35% too narrow, by our tests."], "values": {"static_permittivity": 16.5, "electronic_permittivity": 2.59, "ionic_permittivity": 13.9, "refractive_index": 1.61, "principal_refractive_indices": [1.597, 1.618, 1.618], "birefringence": 0.021, "reflectance_below_the_gap": 0.055, "electronic_polarisability_Å3_per_formula_unit": 9.01, "static_permittivity_tensor": [[16.8, 0, 0], [0, 16.8, 0], [0, 0, 15.9]], "electronic_permittivity_tensor": [[2.62, 0, 0], [0, 2.62, 0], [0, 0, 2.55]], "born_charges_e": [{"site": "Ba", "mean": 2.72, "tensor": [[2.73, 0, 0], [0, 2.73, 0], [0, 0, 2.68]]}, {"site": "La", "mean": 4.04, "tensor": [[4.14, 0, 0], [0, 4.14, 0], [0, 0, 3.84]]}, {"site": "F1", "mean": -1.34, "tensor": [[-1.43, 0, 0], [0, -1.43, 0], [0, 0, -1.17]]}, {"site": "F2", "mean": -1.35, "tensor": [[-1.77, 0, 0], [0, -0.95, 0], [0, 0, -1.34]]}], "infrared_active_frequencies_cm-1": [72, 113, 142, 149, 175, 314, 317], "permittivity_that_each_adds": [4.09, 2.66, 1.5, 1.63, 3.16, 0.28, 0.6], "other_optical_frequencies_cm-1": [141, 215, 327, 328, 396], "highest_polar_longitudinal_frequency_cm-1": 425}, "structure": {"cell": {"a": 4.077, "c": 6.548}, "sites": [["Ba", "1a", 0, 0, 0], ["La", "1d", 0.5, 0.5, 0.5], ["F", "1c", 0.5, 0.5, 0], ["F", "4i", 0, 0.5, 0.3]], "relaxed_in": "r²SCAN", "starting_structure": "a calculated one from the Alexandria database"}, "ground_state": {"method": "r²SCAN", "program": "dft", "energy_above_hull_meV_per_atom": 29, "magnetic_order": "none"}, "notes_on_the_results": {"notes": ["Of the 13.9 that the ions add to the mean permittivity, 4.09 comes from the vibration at 72 cm⁻¹ (kinetic energy 61% Ba, 25% La and 14% F), 3.16 from that at 175 cm⁻¹ (77% F and 22% La) and 2.66 from that at 113 cm⁻¹ (68% F and 31% La). The polar vibrations' mean frequency, weighted by what each adds and taken over inverse squares, is 105 cm⁻¹.", "The lowest optical vibration's kinetic energy is 61% Ba, 25% La and 14% F, and the highest one's 100% F.", "The structure's symmetry forbids piezoelectricity."]}, "run_times": {"this_property": ["r²SCAN DFPT Γ-point phonons, permittivity and Born charges with their ground state (7 atoms, 96 k-points, further k-points of its own for the field's response): 35 s on 4 vCPUs (AMD EPYC)."]}}